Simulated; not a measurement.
{"formula": "Cr2BrCl3", "space_group": "Pm", "property": "orbital make-up of the electronic states", "method": {"name": "r²SCAN+U+rVV10 (U = 1 eV on Cr), with Löwdin's projections of the states", "program": "our DFT code", "known_error": "In our tests on eleven compounds of Cr to Ni, VASP's U, which acts on other orbitals than our DFT code's, gave the d states 1 to 9 points more of the valence edge, in one made the lowest empty state another band's, and moved the d states' centre up by up to 0.4 eV and the anion's p down by up to 0.6 in the five where those were compared, while another choice of orbitals often changes a share by 10 to 60% of itself."}, "notes": ["Our DFT code projects the states on free atoms' orbitals, made orthogonal by Löwdin's method, and our own script averages over energy, so counts and shares are approximate.", "A shell's centre is the mean energy of the middle 80% of its filled states, over all its element's atoms, and its marks are the means around their 10% and 90% points. Its count includes its share of the bonds, so a formally empty shell has one too.", "Energies are from the valence-band top, and states are counted down to −17 eV. A shell may have gaps between its marks, so its centre is a mean and needn't be a level. Weight in a distant band can pull a mark far out, and the centre too.", "The U lowers the filled states of the shell that it acts on and raises the empty ones, so these figures depend on its size.", "The shares of the highest filled and the lowest empty state are means over any states that are degenerate with them. Those within 0.3 eV can differ, since a flatter band nearby can outweigh that state.", "The rest of the states lies in shells that aren't named, such as most elements' outer s, or in no orbital, as between the atoms. Most metals' empty p shells aren't projected on, so their neighbours' counts and shares take in part of that weight.", "These states are calculated without spin–orbit coupling, which would split Br 4p.", "The remaining notes are on the crystal's structure and ground state.", "In our tests on five chlorides and bromides, the gap in r²SCAN with a U was up to 1.5 eV too narrow.", "r²SCAN+U+rVV10 can choose the wrong magnetic order, or give one to a crystal that really has none."], "caution": "The crystal's structure or ground state is in some doubt; see the notes after the results.", "values": {"filled_shells": {"Cr 3d": {"electrons_per_atom": 4.6, "centre_eV": -1.91, "lower_mark_eV": -4.7, "upper_mark_eV": -0.3}, "Br 4p": {"electrons_per_atom": 5.4, "centre_eV": -3.38, "lower_mark_eV": -5.0, "upper_mark_eV": -1.9}, "Cl 3p": {"electrons_per_atom": 5.5, "centre_eV": -4.03, "lower_mark_eV": -5.3, "upper_mark_eV": -2.4}}, "shares_within_0.3_eV_of_the_valence_band_top_percent": {"Cr 3d": 70, "Cl 3p": 18, "Br 4p": 9, "the rest": 4}, "shares_within_0.3_eV_of_the_conduction_band_bottom_percent": {"Cr 3d": 70, "Cl 3p": 17, "Br 4p": 7, "the rest": 6}, "shares_of_the_highest_filled_state_percent": {"Cr 3d": 69, "Cl 3p": 17, "Br 4p": 10, "the rest": 4}, "shares_of_the_lowest_empty_state_percent": {"Cr 3d": 72, "Br 4p": 12, "Cl 3p": 10, "the rest": 6}}, "structure": {"cell": {"a": 6.615, "b": 3.492, "c": 7.142, "beta": 120.11}, "sites": [["Cr", "1a", 0, 0, 0], ["Cr", "1b", 0.5008, 0.5, 0.5061], ["Br", "1a", 0.5168, 0, 0.2586], ["Cl", "1a", 0.4937, 0, 0.7333], ["Cl", "1b", 0.9997, 0.5, 0.7684], ["Cl", "1b", 0.9993, 0.5, 0.2312]], "relaxed_in": "r²SCAN+U+rVV10 (U = 1 eV on Cr)", "starting_structure": "a calculated one from the Open Quantum Materials Database"}, "ground_state": {"method": "r²SCAN+U+rVV10", "program": "our DFT code", "energy_above_hull_meV_per_atom": 5, "magnetic_order": "antiferromagnetic"}, "notes_on_the_results": {"notes": ["The remaining notes are on the crystal's structure and ground state.", "In its magnetic order, a distortion strains the crystal by up to 0.5%, which is averaged out in the structure that is given.", "The electrons with a U may settle in several states, and this is the lowest that a search found in this cell."]}, "run_times": {"this_property": ["Our DFT code, r²SCAN+U+rVV10 single point with density of states (12 atoms, 100 k-points, 900-point k-mesh for the density of states, spin-polarised): 3.9 min on 16 vCPUs (Intel Xeon)."]}}